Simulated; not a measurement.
{"formula": "Na2MgCrF7", "space_group": "Imma", "property": "effective masses", "method": {"name": "r²SCAN+U without spin–orbit coupling or phonons, as the bare bands' conductivity masses, averaged over each edge's carriers at 300 K", "program": "The DFT code and BoltzTraP2 26.3.1"}, "notes": ["A carrier's mass is the harmonic mean over directions.", "The distance to the next band is the least at one k-point, among the states within 0.1 eV of the edge.", "A density-of-states mass is that of one band with both spins which would hold as many carriers.", "The moments are held in their order, which a real crystal may have lost at 300 K. Another order, even of nearly the same energy, can halve or double a heavy mass.", "These masses can depend strongly on the U, and with the same U two codes differed by a quarter in one of our tests. Real carriers in such a crystal may hop as small polarons, which are left out.", "Coordinates of k are in the reciprocal axes of the conventional cell.", "The remaining notes are on the crystal's structure and ground state.", "In our tests on five chlorides and bromides, the gap in r²SCAN with a U was up to 1.5 eV too narrow. We have tested no fluoride, whose gap may be several eV too narrow.", "r²SCAN+U can choose the wrong magnetic order, or give one to a crystal that really has none."], "caution": "Some of these results are doubtful; see the notes after them.", "structure": {"cell": {"a": 7.144, "b": 10.188, "c": 7.385}, "sites": [["Na", "4a", 0, 0, 0], ["Na", "4c", 0.25, 0.25, 0.25], ["Mg", "4d", 0.25, 0.25, 0.75], ["Cr", "4b", 0, 0, 0.5], ["F", "4e", 0, 0.25, 0.8461], ["F", "8h", 0, 0.0914, 0.2708], ["F", "16j", 0.1984, 0.1159, 0.5648]], "relaxed_in": "r²SCAN+U (U = 1 eV on Cr)", "starting_structure": "a calculated one from the Materials Project"}, "values": {"electron_mass_mₑ": 11, "electron_masses_by_direction_mₑ": {"along b": 5.3, "along c": 24, "along a": 27}, "electron_density_of_states_mass_mₑ": 8.7, "effective_density_of_conduction_states_at_300_K_per_cm3": 6.5e+20, "conduction_bottom_at": "zone-boundary point k = (0, 1, 0)", "distance_to_the_next_conduction_band_of_its_spin_eV": 0.0, "distance_to_the_conduction_bottom_of_the_other_spin_eV": 0.79, "hole_mass_mₑ": 14, "hole_masses_by_direction_mₑ": {"along b": 9.8, "along c": 17, "along a": 18}, "hole_density_of_states_mass_mₑ": 12, "effective_density_of_valence_states_at_300_K_per_cm3": 1.1e+21, "valence_top_at": "Γ", "distance_to_the_next_valence_band_of_its_spin_eV": 0.0, "distance_to_the_valence_top_of_the_other_spin_eV": 2.09}, "ground_state": {"method": "r²SCAN+U", "program": "dft", "energy_above_hull_meV_per_atom": 0, "magnetic_order": "ferromagnetic", "kind_of_order_is_decided_in_this_method": false}, "notes_on_the_results": {"notes": ["The remaining notes are on the crystal's structure and ground state.", "The magnetic order is undecided, since the lowest states are too close to rank with confidence.", "The gap depends on the order: in r²SCAN+U and on the same k-points, another state, with opposed spins and no net moment, has a gap that is 0.20 eV wider."], "on_the_method": {"known_error": "We have no test on magnets or on bands as narrow as its electrons' and holes', whose masses depend strongly on the functional and the U, and whose real carriers often hop as small polarons."}}, "run_times": {"this_property": ["r²SCAN+U single point with band energies, 5 runs (22 atoms, 144 k-points, spin-polarised): from 17 s (bands at 38 k-points) to 58 s (bands at 239 k-points) on 16 vCPUs, summing to 3.5 min.", "BoltzTraP2, band interpolation and Boltzmann transport (22 atoms, 10 bands, 298 irreducible k-points): 5 s on 4 vCPUs (AMD EPYC).", "Together these used 56 vCPU-minutes."]}}